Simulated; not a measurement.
{"formula": "CdP2", "space_group": "Pna2_1", "property": "spontaneous polarisation and its reversal", "method": {"name": "r²SCAN, by the Berry phase along a path from a relaxed non-polar structure, at 0 K", "program": "The DFT code, with our own scripts for that structure, the path, the branch and the barrier", "known_error": "In our tests on 22 ferroelectric phases, the polarisation at 0 K was typically 28% from the one measured at finite temperature and usually too high, by half or more in all five with barriers under 5 meV per atom. At worst it was 6.6 times the measured one in SrBi₂Ta₂O₉ and 3.5 times in Sn₂P₂S₆, or 1.9 and 2.3 times other published values, which we took up only after seeing those misses. No measurement tests the barrier or the field."}, "notes": ["The polarisation is the change from the reference, a non-polar structure halfway to the reversed crystal, on the one branch that the Berry phase follows over 7 points of a path from there to the crystal, which are interpolated and not relaxed. It is the charge that this route carries, and one that moves other atoms, or turns whole molecules, can give another size or the opposite sign.", "The reference was relaxed with its symmetry held, and is given with its own axes, origin and order of sites.", "The reference is the top of the path. Another route could be easier.", "The ideal field comes from the path's steepest slope of the energy against the polarisation, with the whole crystal turning over at once. Real crystals switch at far lower fields, by moving the walls between domains, if they don't break down first.", "The remaining notes are on the crystal's structure and ground state.", "The gap in r²SCAN is typically 20 to 30% too narrow, by our tests."], "structure": {"cell": {"a": 9.932, "b": 5.434, "c": 5.202}, "sites": [["Cd", "4a", 0.1521, 0.101, 0], ["P", "4a", 0.0065, 0.7259, 0.1488], ["P", "4a", 0.1201, 0.441, 0.3456]], "relaxed_in": "r²SCAN", "starting_structure": "a measured one from the Crystallography Open Database"}, "values": {"spontaneous_polarisation_μC_per_cm2": 28.6, "switching_barrier_upper_bound_meV_per_atom": 174, "polar_well_depth_upper_bound_meV_per_atom": 174, "ideal_switching_field_upper_bound_MV_per_cm": 64.2, "its_components_along_the_axes_μC_per_cm2": {"c": 28.6}, "quanta_between_branches_μC_per_cm2": {"c": 29.7}, "shifts_along_the_polarisation_Å": {"Cd": 0.66, "P1": 0.14, "P2": -0.14}, "reference_band_gap_eV": 0.47, "reference_energy_above_the_crystal_meV_per_atom": 174, "reference_structure": {"space_group": "Pnna", "cell": {"a": 10.626, "b": 5.248, "c": 5.255}, "sites": [["Cd", "4d", 0.0987, 0.25, 0.25], ["P", "4c", 0.25, 0, 0.5239], ["P", "4d", 0.865, 0.25, 0.25]]}}, "ground_state": {"method": "r²SCAN", "program": "dft", "energy_above_hull_meV_per_atom": 0, "magnetic_order": "none"}, "notes_on_the_results": {"notes": ["The shifts of the crystal's sites run from the reference to the crystal, and are measured from the mean of the P atoms. The largest shift in any direction is 0.86 Å, of Cd.", "The path has a gap at every point that was calculated."]}, "run_times": {"this_property": ["r²SCAN relaxation (12 atoms, 36 k-points, 6 steps): 28 s on 4 vCPUs (AMD EPYC).", "r²SCAN relaxation (12 atoms, 64 k-points, 3 steps): 13 s on 16 vCPUs (AMD EPYC).", "r²SCAN single point (12 atoms, 144 k-points): 11 s on 4 vCPUs (AMD EPYC).", "r²SCAN single point with band energies (12 atoms, 72 k-points, bands at 102 k-points): 12 s on 16 vCPUs (AMD EPYC).", "r²SCAN single point with band energies (12 atoms, 72 k-points, bands at 4 k-points): 8 s on 4 vCPUs (AMD EPYC).", "r²SCAN single point with Berry-phase polarisation, 7 runs (12 atoms, 196 k-points): 42 s to 1.8 min each on 4 vCPUs (AMD EPYC), summing to 6.5 min.", "Together these used 36 vCPU-minutes."]}}